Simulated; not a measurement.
{"formula": "Zn2In2O5", "space_group": "R3m", "property": "Pockels effect", "method": {"name": "r²SCAN perturbation theory for χ⁽²⁾, the Raman tensors, the Born charges and the vibrations at Γ, in a clamped cell at 0 K and at low optical frequency", "program": "The DFT code, with our own scripts for combining those by Veithen, Gonze and Ghosez's formula", "known_error": "In our tests on three crystals whose gaps in r²SCAN are under 1.5 eV, CdSe's r was 0.9 times the measured one, GaAs's 1.4 times, and CuCl's had the wrong sign."}, "notes": ["r is in Voigt's notation, with x along a and z along c. Symmetry gives the entries that aren't listed, and all change sign in the inverted crystal.", "Each largest value is over all polarisations of the light and directions of the field. The field's sense, which isn't given, is the one that makes r positive, and its parts' signs follow that.", "A field E changes the refractive index n by −n³rE/2.", "r²SCAN can make the gap of an oxide of Zn far too narrow and the electrons' response too large, as in our tests it made ZnO's d₃₃ three times what Zu et al. (arXiv:2304.14532) measured.", "The remaining notes are on the crystal's structure and ground state.", "The gap of an oxide of Zn, Cd, In or tetravalent Sn in r²SCAN is often half the real one."], "values": {"largest_r_pm_per_V": 1.52, "largest_n3r_pm_per_V": 13.9, "largest_n3r_over_the_permittivity_along_the_field_pm_per_V": 0.71, "of_the_largest_r": {"light_polarised": "along c", "field": "along c", "electrons_part_pm_per_V": 0.3, "ions_part_pm_per_V": 1.22, "clamped_permittivity_along_the_field": 19.5, "vibrations_that_give_most": [{"frequency_cm-1": 112, "part_pm_per_V": 0.74, "kinetic_energy": "52% on In and 42% on O"}, {"frequency_cm-1": 206, "part_pm_per_V": 0.42, "kinetic_energy": "49% on O and 41% on In"}]}, "r_pm_per_V": {"r33": 1.52, "r22": -0.56, "r13": 0.5, "r51": 0.0}, "electrons_parts_pm_per_V": {"r33": 0.3, "r22": -0.31, "r13": 0.02, "r51": 0.02}, "ions_parts_pm_per_V": {"r33": 1.22, "r22": -0.25, "r13": 0.48, "r51": -0.02}, "refractive_indices_for_light_polarised": {"across c": 2.117, "along c": 2.088}}, "measured": ["Measured on Zn2In2O5 (phase not stated): refractive index 2.4 (film, approximate value)."], "structure": {"cell": {"a": 3.433, "c": 34.108}, "sites": [["Zn", "3a", 0, 0, 0], ["Zn", "3a", 0, 0, 0.1592], ["In", "3a", 0, 0, 0.4132], ["In", "3a", 0, 0, 0.5793], ["O", "3a", 0, 0, 0.0805], ["O", "3a", 0, 0, 0.2165], ["O", "3a", 0, 0, 0.3495], ["O", "3a", 0, 0, 0.4772], ["O", "3a", 0, 0, 0.9429]], "relaxed_in": "r²SCAN", "starting_structure": "a calculated one from the Alexandria database"}, "ground_state": {"method": "r²SCAN", "program": "dft", "energy_above_hull_meV_per_atom": 94, "magnetic_order": "none"}, "notes_on_the_results": {"notes": ["The electrons' response keeps r²SCAN's own gap, which is about 1.3 eV on its k-mesh, though a mesh can miss the band edges. The cell is clamped, as above its acoustic resonances, so the part that a piezoelectric strain adds is left out.", "The product n³r is largest for about the same light and field as r.", "The ratio of n³r to the clamped permittivity along the field is largest for about the same light and field as r."]}, "run_times": {"this_property": ["r²SCAN DFPT Raman tensors and χ⁽²⁾ with their ground state (9 atoms, 100 k-points, 675-point k-mesh for the density and further k-points of its own for the field's response): 5.2 min on 16 vCPUs (AMD EPYC).", "r²SCAN DFPT Γ-point phonons, permittivity and Born charges with their ground state (9 atoms, 200 k-points, further k-points of its own for the field's response): 5.8 min on 4 vCPUs (Intel Xeon Platinum 8259CL).", "Together these used 1.8 vCPU-hours."]}}